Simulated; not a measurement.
{"formula": "SrYAu2Ga4", "space_group": "Amm2", "property": "electric field gradients and quadrupole couplings", "method": {"name": "r²SCAN", "program": "dft", "known_error": "These runs use's own PAW data, which differ from the ground state's."}, "notes": ["The gradients are for atoms at rest. Vzz is the tensor's principal value of largest size. A coupling is the size of eQVzz/h, for the isotope's tabulated quadrupole moment Q (Stone, IAEA, INDC(NDS)-0833, 2021). A site's number counts its element's sites in the structure's order.", "Spin–orbit coupling is left out, which can move the gradients at and beside Au. In our tests it moved some heavy elements' by next to nothing, and Bi's in Bi₂Se₃ by over half."], "caution": "Some of these results are doubtful; see the notes after them.", "structure": {"cell": {"a": 6.706, "b": 4.576, "c": 10.45}, "sites": [["Sr", "2a", 0, 0, 0], ["Y", "2b", 0.5, 0, 0.1888], ["Au", "2a", 0, 0, 0.2926], ["Au", "2b", 0.5, 0, 0.8922], ["Ga", "4c", 0.199, 0, 0.7124], ["Ga", "4c", 0.3084, 0, 0.4679]], "relaxed_in": "r²SCAN", "starting_structure": "a calculated one from the Open Quantum Materials Database"}, "values": {"sites": {"Sr": {"Vzz_1e21_V_per_m2": 3.3, "asymmetry": 0.17, "isotope": "87Sr", "quadrupole_coupling_size_MHz": 24.3, "highest_NQR_line_MHz": 4.05}, "Y": {"Vzz_1e21_V_per_m2": 2.62, "asymmetry": 0.46}, "Au1": {"Vzz_1e21_V_per_m2": -4.75, "asymmetry": 0.68, "Vzz_axis": "along b", "isotope": "197Au", "quadrupole_coupling_size_MHz": 62.9, "highest_NQR_line_MHz": 33.8}, "Au2": {"Vzz_1e21_V_per_m2": 10.0, "asymmetry": 0.14, "Vzz_axis": "along a", "isotope": "197Au", "quadrupole_coupling_size_MHz": 133, "highest_NQR_line_MHz": 66.5}, "Ga1": {"Vzz_1e21_V_per_m2": 2.6, "asymmetry": 0.33, "isotope": "69Ga", "quadrupole_coupling_size_MHz": 10.8, "highest_NQR_line_MHz": 5.48}, "Ga2": {"Vzz_1e21_V_per_m2": -2.46, "asymmetry": 0.04, "isotope": "69Ga", "quadrupole_coupling_size_MHz": 10.2, "highest_NQR_line_MHz": 5.09}}}, "ground_state": {"method": "r²SCAN", "program": "dft", "energy_above_hull_meV_per_atom": 74, "magnetic_order": "none"}, "notes_on_the_results": {"notes": ["By Löwdin's projections in the DFT code, Au1's d orbitals hold 9.54 electrons, and dxy + dx²−y² − (dxz + dyz)/2 − dz² is −0.02, with z along the axis of Vzz; Au2's d orbitals hold 9.52 electrons, and dxy + dx²−y² − (dxz + dyz)/2 − dz² is −0.01, with z along the axis of Vzz. These counts move charge from anions to cations, so they compare only between sites with like neighbours, and to about 0.03 electron. A positive imbalance makes Vzz more positive, but uneven p orbitals, which aren't counted, often outweigh it.", "The gradient at Au1 and Au2 is less sure than the known error says. Those of linear gold(I) were 11 to 38% too small, and those of square-planar gold(III) up to 1.9 mm/s off, most of all where the measured one is near zero.", "At Sr, Y, Ga1 and Ga2, a coarser mesh of k-points may change the gradient by up to a quarter, or by 0.04 × 10²¹ V/m² where it is small."]}, "run_times": {"this_property": ["r²SCAN single point with electric field gradients (8 atoms, 2,560 k-points): 70 s on 4 vCPUs (Intel Xeon).", "r²SCAN single point with electric field gradients on a coarser k-mesh as a check (8 atoms, 1,344 k-points): 91 s on 4 vCPUs (Intel Xeon).", "r²SCAN single point (8 atoms, 576 k-points): 43 s on 4 vCPUs (AMD EPYC).", "Together these used 14 vCPU-minutes."]}}